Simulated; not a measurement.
{"formula": "CsYCoCl6", "space_group": "C2", "property": "band gap", "method": {"name": "HSE06, without phonons or spin–orbit coupling", "program": "dft", "known_error": "In our tests on 44 magnetic insulators of 3d metals, HSE06 missed the measured gap, mostly an edge of absorption, by 0.7 eV on average, and was usually too wide."}, "notes": ["The least direct gap is taken within one spin.", "HSE06's band edges were sought on its k-mesh, at points where the ground state's bands lie at or near their edges, and where its own levels pointed to a narrower gap. So a place that symmetry doesn't fix is usually taken from those bands, and is only rough.", "Excitations within a partly filled d shell can absorb light far below this gap.", "Coordinates of k are in the reciprocal axes of the conventional cell.", "The remaining notes are on the crystal's structure and ground state.", "The crystal's structure is within 0.1 Å of space group P312.", "r²SCAN+U+rVV10 can choose the wrong magnetic order, or give one to a crystal that really has none.", "With a U, an order of the d orbitals can distort a crystal far more than it really does."], "caution": "The crystal's structure or ground state is in some doubt; see the notes after the results.", "values": {"band_gap_eV": 4.58, "gap_type": "between opposite spins", "valence_top_at": "near k = (0.01, 0, 0.11)", "conduction_bottom_at": "zone-boundary point k = (0, 1, 0)", "least_direct_gap_eV": 4.68, "least_direct_gap_at": "zone-boundary point k = (0.5, 0.5, −0.5)", "sizes_of_the_largest_moments_within_atomic_spheres_μB": {"Co": 2.7}}, "structure": {"cell": {"a": 6.581, "b": 11.46, "c": 7.728, "beta": 90.01}, "sites": [["Cs", "2a", 0, 0, 0], ["Y", "2b", 0, 0.6661, 0.5], ["Co", "2b", 0, 0.3335, 0.5], ["Cl", "4c", 0.1253, 0.4902, 0.3084], ["Cl", "4c", 0.1679, 0.1889, 0.3123], ["Cl", "4c", 0.1978, 0.8207, 0.3117]], "relaxed_in": "r²SCAN+U+rVV10 (U = 2.3 eV on Co)", "starting_structure": "a calculated one from the Alexandria database"}, "ground_state": {"method": "r²SCAN+U+rVV10", "program": "dft", "energy_above_hull_meV_per_atom": 53, "band_gap_eV": 3.51, "magnetic_order": "ferromagnetic", "kind_of_order_is_decided_in_this_method": false}, "notes_on_the_results": {"notes": ["The valence top is in the majority spin, and the conduction bottom in the other.", "The remaining notes are on the crystal's structure and ground state.", "The crystal's relaxation began in space group P312 with 9 atoms in the primitive cell, and didn't keep that symmetry.", "The magnetic order is undecided, since the lowest states are too close to rank with confidence."]}, "run_times": {"this_property": ["HSE06 single point with band energies (9 atoms, 3×3×3 k-mesh, bands at 8 k-points, spin-polarised): 71 s on 16 vCPUs (Intel Xeon)."]}}